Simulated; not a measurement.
{"formula": "ZnCN2", "space_group": "I-42d", "property": "point defect", "of": {"defect": "N vacancy"}, "method": {"name": "r²SCAN supercell at one k-point, searched from several starting structures in PBEsol, corrected for its size, and set against HSE06's band edges, with the energies of the states that are stable or nearly so from a larger supercell of 160 atoms", "program": "VASP 6.6.1, with our DFT code for the band edges and the permittivity, and pydefect 0.10.1 for the correction", "known_error": "Seven anion vacancies' levels were 0.6 eV from measured ones on average; formation energies were 0.5 eV off for Schottky and Frenkel pairs, nearly all in halides, and a like calculation of neutral oxygen vacancies was 0.8 eV off; those tests had no larger supercell."}, "notes": ["Charges from +3 to −3 were calculated, in a supercell of 64 atoms whose images lie 10.3 Å apart. There, at one mean-value k-point, away from Γ, VASP relaxed twelve defect structures with PBEsol, and then, with r²SCAN, the best at each charge that the defect held. A relaxation stops, often at its first step in the second functional, once it is predicted to gain under 4 meV more in the first or 8 meV in the second, and that gain is counted. One that runs out of steps may have up to 50 meV left. The size correction (after Kumagai and Oba) uses a static permittivity of 5.7 to 8.7 by axis.", "The remaining notes are on the crystal's structure and ground state.", "The gap in r²SCAN is typically 20 to 30% too narrow, by our tests."], "caution": "Some of these results are doubtful; see the notes after them.", "structure": {"cell": {"a": 8.786, "c": 5.411}, "sites": [["Zn", "8d", 0.0464, 0.25, 0.125], ["C", "8d", 0.5685, 0.25, 0.125], ["N", "16e", 0.0723, 0.6912, 0.4202]], "relaxed_in": "r²SCAN", "starting_structure": "a measured one from the Crystallography Open Database"}, "values": {"host_band_gap_eV": 4.9, "stable_charges": [1, 0, -1, -2], "transition_levels": [{"charges": "+1/0", "above_valence_band_eV": 3.15, "below_conduction_band_eV": 1.75}, {"charges": "0/-1", "above_valence_band_eV": 3.31, "below_conduction_band_eV": 1.59}, {"charges": "-1/-2", "above_valence_band_eV": 4.75, "below_conduction_band_eV": 0.15}], "formation_energy_with_fermi_level_at_valence_band_top_eV": {"+1": -0.34, "0": 2.82, "-1": 6.12, "-2": 10.87}, "formation_energy_with_fermi_level_in_mid_gap_eV": 2.11, "growth_for_these_energies": {"chemical_potentials_from_elements_at_0_K_eV": {"N": -0.3}, "in_equilibrium_with": ["elemental C", "elemental Zn"]}, "unpaired_electrons": {"+1": 0, "0": 1, "-1": 0, "-2": 1}, "capture_of_a_carrier": {"charge_before": 0, "captures": "hole", "zero_phonon_line_eV": 3.15, "relaxation_energy_eV": 1.06, "mean_phonon_energy_meV": 112, "huang_rhys_factor": null, "classical_barrier_to_nonradiative_capture_eV": 1.04, "emission_peak_if_radiative_eV": 2.09, "emission_width_at_300_K_eV": 0.82}}, "ground_state": {"method": "r²SCAN", "program": "our DFT code", "energy_above_hull_meV_per_atom": 0, "magnetic_order": "none"}, "notes_on_the_results": {"notes": ["Aligned by the mean electrostatic potential, HSE06's valence-band top lies 0.58 eV below r²SCAN's, and its conduction-band bottom 0.44 eV above r²SCAN's, whose gap is 3.89 eV with the supercell's settings. Unless it is said below, a deep level stays put while those edges move, so its depth changes by that edge's shift.", "With r²SCAN, VASP also relaxed the states that are stable or nearly so in a larger supercell, of 160 atoms whose images lie 13.6 Å apart, and corrected them likewise. That changed their energies by +0.10 eV at +1, −0.05 eV at 0, +0.02 eV at −1 and +0.10 eV at −2. The results include those changes, while the structures, the relaxation that follows a capture and any other state's energy are the first cell's. Counting from the valence-band top, the first cell alone gave (+1/−1) at 3.27 eV; (−1/−2) at 4.67 eV.", "At a charge of +1, its nearest C (at first 1.22 Å away) moves about 0.3 Å inwards. At a charge of 0, with one unpaired electron and 60% of the atoms' spin on one N and one Zn, its nearest C (at first 1.22 Å away) moves about 0.7 Å inwards. At a charge of −1, its nearest C (at first 1.22 Å away) moves about 0.35 Å outwards. At a charge of −2, with one unpaired electron and 52% of the atoms' spin on one C, one Zn atom nearby moves 1.1 Å towards the site, and then has 1 C at 1.99 Å, 2 N at 2.15 to 2.22 Å and 1 Zn at 2.33 Å.", "By these energies the crystal can't form from N₂ at 1000 K and 1 bar (−1.03 eV for N), so the growth that needs the least of that gas is taken, whether or not it is the best.", "At a charge of 0 the defect can capture a hole from the valence-band top, which frees 3.15 eV. The atoms then move, by 6.3 amu^½ Å in mass-weighted distance, and give 1.06 eV to phonons, so the emission peaks at 2.09 eV. Of that relaxation, 0.33 eV is the correction for the cell's size, mostly for the ions' polarisation beyond it. The motion and its forces are only those within the cell. By the forces that set off that motion, the phonons' mean energy is 112 meV, and so the Huang–Rhys factor is 9.4. That makes the band 0.81 eV wide at half its height in the cold, and 0.82 eV at 300 K. The two states' parabolas cross 1.0 eV up, which is the classical barrier to capture without light. Any error in HSE06's gap passes into these energies. Stiff modes rule the phonons' mean energy, and far softer ones the atoms' motion, so that Huang–Rhys factor can't be trusted. In our tests in GaN, this method's emission peaks were 0.15 to 0.9 eV too low.", "That near the conduction-band bottom, and at so high a charge, (−1/−2) may not lie in the gap at all, given the error of the correction for the cell's size.", "With the Fermi level at the valence-band top, the formation energy is 16.80 eV at a charge of −3. By these runs that charge is never stable, and in a larger cell the defect may not keep it.", "With the Fermi level less than 0.34 eV above the valence-band top its energy is below zero, so it would form until it had pushed the Fermi level back.", "The level (−1/−2) lies inside r²SCAN's own conduction band, and would leave the gap if it moved with that edge to HSE06's. By this method, the last electron at a charge of −2 is bound hardly more deeply, if at all, than one that traps itself in the perfect crystal, which gains 0.37 eV with its self-interaction avoided. So it may belong or pass to the host, and that charge may not be stable. The charge 0 is stable by only 0.08 eV, which is within this method's error, so it may not be stable at all. Only the nearest neighbours are listed, so longer bonds may be left out. HSE06 often makes so wide a gap too narrow, by a few tenths of an eV or, in the widest, by over 2 eV, so levels may lie further from one edge or both than is given, and one just inside the true gap may be missed. The edges' error also passes into the formation energies of charged states, and of those with a shallow or localised carrier.", "The remaining notes are on the crystal's structure and ground state.", "Learned potentials relaxed some other structures of this formula and put them higher, and DFT didn't calculate them, so one may still be lower."]}, "run_times": {"this_property": ["Our DFT code, r²SCAN single point (16 atoms, 45 k-points): 4 s on 4 vCPUs (AMD EPYC).", "Our DFT code, HSE06 single point with band energies (16 atoms, 45 k-points, bands at 4 k-points): 52 s on 16 vCPUs (AMD EPYC).", "Our DFT code, r²SCAN single point with band energies (16 atoms, 6×6×6 k-mesh, bands at 4 k-points): 13 s on 4 vCPUs (AMD EPYC).", "Our DFT code, r²SCAN DFPT Γ-point phonons, permittivity and Born charges with their ground state (16 atoms, 45 k-points, further k-points of its own for the field's response): 22 s on 16 vCPUs (AMD EPYC).", "pydefect, finite-size charge corrections, 18 runs: 2 to 3 s each on 4 vCPUs, summing to 44 s.", "Its runs, timed or not, include those on the perfect crystal, and any on an element, but not those behind its hull of competing phases."]}}